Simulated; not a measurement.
{"formula": "ZnBe2S3", "space_group": "Fdd2", "property": "point defect", "of": {"defect": "Zn on S's site", "site": ["S", "16b", 0.0162, 0.0825, 0.6174]}, "method": {"name": "DD-RSH-CAM supercell at one k-point, with the atoms held where r²SCAN left them after a search in PBEsol, and corrected for its size", "program": "VASP 6.6.1, with our DFT code for the band gap and the permittivities, and pydefect 0.10.1 for the correction"}, "notes": ["Only the nearest neighbours are listed, so longer bonds may be left out.", "The remaining notes are on the crystal's structure and ground state.", "The gap in r²SCAN is typically 20 to 30% too narrow, by our tests."], "structure": {"cell": {"a": 7.148, "b": 21.424, "c": 10.031}, "sites": [["Zn", "16b", 0.0017, 0.1696, 0], ["Be", "8a", 0, 0, 0.0005], ["Be", "8a", 0, 0, 0.4999], ["Be", "16b", 0.0009, 0.1656, 0.4991], ["S", "16b", 0.0018, 0.2576, 0.1332], ["S", "16b", 0.0161, 0.4212, 0.6233], ["S", "16b", 0.0162, 0.0825, 0.6174]], "relaxed_in": "r²SCAN", "starting_structure": "a calculated one from the Alexandria database"}, "values": {"host_band_gap_eV": 4.69, "stable_charges": [2, 1, 0, -1], "transition_levels": [{"charges": "+2/+1", "above_valence_band_eV": 2.52, "below_conduction_band_eV": 2.17}, {"charges": "+1/0", "above_valence_band_eV": 2.99, "below_conduction_band_eV": 1.7}, {"charges": "0/-1", "above_valence_band_eV": 3.71, "below_conduction_band_eV": 0.98}]}, "ground_state": {"method": "r²SCAN", "program": "our DFT code", "energy_above_hull_meV_per_atom": 19, "magnetic_order": "none"}, "notes_on_the_results": {"notes": ["Charges from +2 to −4 were calculated, in a supercell of 72 atoms whose images lie 10.0 Å apart. There, at one mean-value k-point, away from Γ, VASP relaxed 25 defect structures with PBEsol, and then, with r²SCAN, the best at each charge that the defect held. A relaxation stops, often at its first step in the second functional, once it is predicted to gain under 4 meV more in the first or 8 meV in the second, and that gain is counted. One that runs out of steps may have up to 50 meV left. The size correction (after Kumagai and Oba) uses a static permittivity of 7.7 to 7.8 by axis. Of three sites it is on the one that is lowest at a charge of −4, by 0.15 and 0.17 eV in PBEsol. Its other charges were started only there, and on another site its levels may differ.", "VASP then ran DD-RSH-CAM on seven of the defect's structures and on the perfect cell, with the atoms held. Those are the states that were stable in r²SCAN or might become so, and the hybrid hasn't tested any other charge. The valence-band top is the perfect cell's highest level, moved by r²SCAN's step from its k-point to the true top, and the gap of 4.7 eV is DD-RSH-CAM's by our DFT code. DD-RSH-CAM's share of exact exchange falls from 100% at short range to 19% at long range, which is the inverse of the crystal's electronic permittivity, and is half way between at 0.4 Å.", "As the Fermi level rises through the gap, the defect's charge goes from +2 to +1, then 0, then −1. (+2/+1) lies 2.52 eV above the valence-band top and 2.17 eV below the conduction-band bottom. (+1/0) lies 2.99 eV above the valence-band top and 1.70 eV below the conduction-band bottom. (0/−1) lies 3.71 eV above the valence-band top and 0.98 eV below the conduction-band bottom.", "Counting from the valence-band top, the study from r²SCAN's energies, in HSE06's gap of 4.1 eV, has (+2/+1) at 1.97 eV; (+1/0) at 2.50 eV; (0/−1) at 3.23 eV. That puts (+2/+1) 2.13 eV, (+1/0) 1.60 eV and (0/−1) 0.87 eV below HSE06's conduction-band bottom.", "At a charge of −1, with one unpaired electron and 83% of the atoms' spin on one Zn and two Be, it has 3 Be at 2.19 to 2.36 Å and 1 Zn at 2.36 Å, where S had 3 Be at 2.14 Å and 1 Zn at 2.31 Å, and lies 0.4 Å off the site, and one Zn atom has moved 0.9 Å off its site. At a charge of 0, it has 3 Be at 2.28 to 2.33 Å and 1 Zn at 2.38 Å, where S had 3 Be at 2.14 Å and 1 Zn at 2.31 Å, and lies 0.3 Å off the site, and one Zn atom has moved 0.7 Å off its site. At a charge of +1, with one unpaired electron and 59% of the atoms' spin on one Zn and one Be, it has 3 Be at 2.29 to 2.68 Å and 1 Zn at 2.49 Å, where S had 3 Be at 2.14 Å and 1 Zn at 2.31 Å. At a charge of +2, it has 3 Be at 2.60 to 2.69 Å and 1 Zn at 2.62 Å, where S had 3 Be at 2.14 Å and 1 Zn at 2.31 Å."], "on_the_method": {"known_error": "This sort of defect wasn't checked systematically, but donors' levels deeper than 0.1 eV were 0.4 eV from measured ones on average, and anion vacancies' 0.2 eV."}}, "run_times": {"this_property": ["Our DFT code, r²SCAN DFPT permittivity and Born charges with their ground state (24 atoms, 32 k-points, further k-points of its own for the field's response): 39 s on 16 vCPUs (AMD EPYC).", "Our DFT code, RPA@r²SCAN dielectric matrix at one q-point with its ground state (24 atoms, 3 k-points, 1,602 empty bands, 150 eV screening cutoff): 73 s on 16 vCPUs (AMD EPYC).", "Our DFT code, DD-RSH-CAM single point (24 atoms, 15 k-points): 73 s on 16 vCPUs (Intel Xeon).", "Our DFT code, DD-RSH-CAM's screened stand-in single point with band energies (24 atoms, 15 k-points, bands at 1 k-point): 3.5 min on 16 vCPUs (Intel Xeon).", "Our DFT code, r²SCAN single point (24 atoms, 32 k-points): 13 s on 4 vCPUs (Intel Xeon).", "Our DFT code, HSE06 single point with band energies (24 atoms, 15 k-points, bands at 1 k-point): 45 s on 16 vCPUs (AMD EPYC).", "Our DFT code, r²SCAN single point with band energies (24 atoms, 63 k-points, bands at 4 k-points): 18 s on 4 vCPUs (Intel Xeon).", "Our DFT code, r²SCAN DFPT Γ-point phonons, permittivity and Born charges with their ground state (24 atoms, 32 k-points, further k-points of its own for the field's response): 78 s on 16 vCPUs (AMD EPYC).", "pydefect, finite-size charge corrections, 34 runs: 1 to 4 s each on 4 vCPUs (AMD EPYC), summing to 84 s.", "Its runs, timed or not, include those on the perfect crystal, and the semilocal search for the defect's structures."]}}